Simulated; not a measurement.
{"material": "amorphous SiO₂/largely crystalline HfO₂ with an oxide layer of 50% Ca and 50% Mg", "family": "dipole layers between amorphous silica and largely crystalline hafnia", "design": {"dopant": "Mg", "codopant": "Ca", "share": 50}, "added_cations_1e14_per_cm2": {"Ca": 3.63, "Mg": 3.63}, "method": "Learned potentials made this structure. NEP89 quenched the two films, and PET-MAD relaxed them, and then, with every mass set to 25 u, melted the middle of the stack at 5000 K, held it at 3200 K for 4.5 ps, cooled it to 1400 K in 9 ps and then to 100 K, and relaxed it. r²SCAN at 500 eV (PAW, Γ point, dipole correction) then relaxed it for up to 12 steps, towards 0.12 eV/Å. Atoms tagged 0 stayed where the potentials put them, and those tagged 2 moved as one body. The undoped stacks' and crystalline oxides' values were calculated beforehand in the DFT code, with the same PAW files. A threshold shift is the vacuum step of a blank, which is the same stack with a layer of HfO₂, less this stack's.", "check_against_measurements": "This method missed its check: for six elements, differences between mean shifts were 0.32 V off, where 0.25 was allowed and predicting no change gives 0.44. That supports a large change's direction, and not its size. The other quantities are unchecked. No measured shift was compared for Ca.", "limits": "There is no silicon channel, gate metal or fixed charge, and the layer was put at the interface by hand. The potentials have no explicit long-range electrostatics. PET-MAD's energies favour large dipoles more than r²SCAN's do, so it probably exaggerates differences between layers. The slab's free faces can set its gap. The melt's height is fixed by an assumed volume for each oxide, which the added thickness mostly repeats.", "note": "This is one small glass. Its step scatters from glass to glass by 0.6 to 1.2 V, depending on the layer, so only the mean of many is a prediction. A state's shares are as the DFT code divides it among the atoms, and another division would give other shares.", "zero_of_the_shifts": "The blank only adds HfO₂ to HfO₂, which should shift nothing, yet its vacuum step lies 0.26 ± 0.05 V from that of the stack with no layer, for an unknown cause. So the zero of these shifts is unsure by about that much, and those from the blank were mostly more negative than the measured ones.", "threshold_shift_of_all_cells_V": {"mean": -0.598, "standard_error": 0.076, "cells": 128, "mean_from_the_stack_with_no_layer": -0.333}, "r2SCAN": {"vacuum_step_hafnia_less_silica_eV": -1.084, "slab_gap_eV": 4.206, "highest_filled_state_shares": {"O": 0.94, "Si": 0.04, "Hf": 0.0, "Ca": 0.01, "Mg": 0.01}, "lowest_empty_state_shares": {"O": 0.39, "Si": 0.0, "Hf": 0.61, "Ca": 0.0, "Mg": 0.0}, "threshold_shift_V": -0.509, "largest_force_left_eV_per_angstrom": 0.105, "dopants": {"Ca": {"effective_coordination_number": 4.22, "oxygen_bond_angstrom": 2.332, "share_of_its_oxygens_on_Si": 0.67, "share_of_its_oxygens_on_Hf": 0.44}, "Mg": {"effective_coordination_number": 4.12, "oxygen_bond_angstrom": 2.022, "share_of_its_oxygens_on_Si": 0.27, "share_of_its_oxygens_on_Hf": 0.73}}, "Si_O_Si_bridges": 44, "oxygens_on_one_Si": 8, "O_O_bonds": 0}, "structure_from_the_learned_potentials": {"cell_angstrom": [10.5, 10.5, 28.0], "elements": "O O O Si O O Si O O Si Si Si O O Si Si O Si O Si O Si Si Si O O Si O Si O O O Si Si O O Si O O Si O O Si O O O O O O O O O O Si O Si Si O O Si O O O O O O O O Si O O O O O O O Hf Hf Hf Hf Hf Hf O Hf O Hf O O O O Hf O Hf O O O Hf O O Hf O O O O O O Hf Hf O O O O Hf Hf O O O O O O O O O O Hf O O O O O Hf Hf Hf Hf O Hf O Hf O O O O O Hf O O O Ca Mg O Mg Ca Mg O O Ca O Ca Mg O", "tags": "1001000010000011101111011111001000101000010000101111001100011000011101012112222121111112122211222211221111112121212121112122212122112222121212211111111111111111", "positions_angstrom": [[10.236, 0.827, 15.365], [1.394, 6.51, 7.42], [8.62, 4.161, 5.163], [0.545, 6.567, 11.071], [8.257, 10.079, 8.702], [5.277, 7.773, 5.634], [3.845, 8.242, 6.202], [9.301, 0.424, 6.601], [4.92, 8.691, 9.763], [4.896, 7.31, 8.913], [1.675, 0.043, 8.788], [8.517, 4.153, 8.29], [9.757, 8.275, 7.334], [2.667, 0.768, 7.751], [8.254, 9.879, 10.378], [7.215, 2.324, 10.894], [4.853, 7.61, 12.066], [6.628, 7.547, 6.488], [4.387, 6.15, 9.934], [1.122, 1.107, 14.49], [4.287, 1.863, 10.02], [9.784, 8.84, 12.792], [4.367, 3.67, 6.205], [5.556, 8.85, 11.214], [9.601, 9.579, 11.279], [10.442, 5.045, 11.318], [8.758, 4.816, 11.221], [10.276, 7.361, 12.253], [2.022, 5.938, 6.037], [6.277, 7.185, 8.055], [8.396, 9.137, 13.644], [3.202, 4.806, 6.071], [3.911, 0.792, 6.74], [8.727, 9.536, 7.252], [6.569, 2.703, 9.461], [3.847, 7.892, 7.806], [2.2, 0.16, 12.008], [3.892, 2.138, 5.782], [4.679, 3.568, 7.795], [0.535, 7.675, 8.14], [0.061, 2.708, 6.331], [8.42, 3.214, 11.437], [7.195, 4.681, 5.833], [7.486, 8.92, 6.42], [1.434, 8.998, 8.384], [0.747, 5.16, 5.32], [7.168, 8.784, 10.933], [3.81, 9.864, 5.96], [0.145, 7.108, 9.612], [7.782, 0.819, 10.961], [5.253, 10.341, 11.751], [3.293, 1.399, 12.327], [7.202, 4.192, 7.371], [10.064, 4.243, 5.982], [7.953, 5.723, 12.196], [3.828, 6.39, 11.485], [5.148, 2.332, 8.723], [7.341, 6.294, 5.772], [0.371, 0.977, 8.587], [4.671, 1.355, 11.523], [2.009, 0.147, 10.376], [2.702, 7.331, 5.448], [9.688, 4.899, 7.434], [8.979, 2.593, 8.407], [5.714, 4.137, 5.355], [2.162, 6.575, 11.364], [1.147, 2.767, 14.513], [8.37, 4.984, 9.644], [9.943, 1.676, 7.456], [3.922, 5.241, 12.589], [5.21, 1.019, 7.736], [2.648, 9.26, 12.568], [9.992, 0.971, 22.837], [1.311, 6.904, 17.114], [0.271, 8.896, 14.104], [1.243, 3.364, 20.822], [2.995, 4.781, 21.303], [1.243, 2.118, 22.409], [8.249, 7.363, 22.412], [9.988, 5.957, 17.215], [6.495, 4.782, 21.302], [8.306, 3.366, 18.689], [6.469, 9.774, 19.1], [8.269, 8.486, 18.565], [8.822, 7.526, 16.519], [2.914, 0.265, 17.258], [6.671, 7.291, 18.53], [8.254, 8.612, 20.83], [2.405, 0.382, 15.212], [1.244, 5.892, 21.022], [9.996, 10.027, 21.315], [1.246, 8.613, 20.829], [1.078, 3.31, 18.756], [9.93, 7.276, 18.847], [9.999, 8.66, 22.792], [2.994, 8.661, 22.785], [8.244, 2.116, 22.407], [2.992, 3.414, 22.778], [10.134, 5.294, 15.059], [3.123, 5.828, 17.206], [9.993, 3.412, 22.783], [4.744, 0.643, 21.019], [9.97, 9.8, 19.194], [8.234, 4.702, 17.075], [8.28, 10.079, 17.118], [0.858, 4.274, 17.027], [4.846, 8.29, 18.607], [9.927, 3.317, 15.5], [4.746, 5.896, 21.014], [9.957, 2.045, 19.202], [6.492, 3.413, 22.773], [4.333, 1.604, 17.78], [2.992, 10.03, 21.312], [6.267, 0.56, 17.313], [2.999, 6.219, 22.831], [6.684, 2.1, 18.527], [8.246, 0.639, 21.023], [9.984, 4.647, 19.139], [6.448, 1.491, 15.589], [1.081, 9.601, 17.182], [2.994, 0.973, 22.834], [4.677, 7.02, 16.992], [1.242, 0.641, 21.024], [4.742, 3.369, 20.819], [6.494, 10.03, 21.311], [6.521, 4.528, 19.187], [6.496, 6.219, 22.83], [8.986, 2.31, 17.016], [8.25, 3.364, 20.821], [8.247, 5.892, 21.019], [10.102, 0.681, 17.689], [4.908, 3.313, 18.698], [4.743, 2.119, 22.403], [4.747, 7.365, 22.409], [9.995, 6.217, 22.835], [9.996, 4.779, 21.307], [1.489, 1.655, 17.685], [1.246, 7.364, 22.414], [2.949, 9.764, 19.082], [6.497, 8.661, 22.783], [2.957, 4.275, 19.03], [4.745, 8.618, 20.827], [6.492, 0.972, 22.832], [1.269, 8.265, 18.719], [8.403, 3.072, 14.346], [4.74, 4.41, 17.085], [3.059, 7.178, 18.89], [7.714, 1.015, 13.758], [6.362, 5.818, 17.16], [2.974, 5.991, 15.137], [9.382, 9.181, 15.497], [1.663, 4.864, 13.678], [4.719, 5.637, 14.326], [5.972, 2.26, 12.007], [0.928, 0.739, 12.897], [2.353, 8.496, 14.576], [6.399, 5.341, 15.132], [8.235, 6.299, 14.247], [6.888, 3.469, 15.518], [4.715, 9.673, 17.026]]}, "structure_after_r2SCAN": {"cell_angstrom": [10.5, 10.5, 28.0], "elements": "O O O Si O O Si O O Si Si Si O O Si Si O Si O Si O Si Si Si O O Si O Si O O O Si Si O O Si O O Si O O Si O O O O O O O O O O Si O Si Si O O Si O O O O O O O O Si O O O O O O O Hf Hf Hf Hf Hf Hf O Hf O Hf O O O O Hf O Hf O O O Hf O O Hf O O O O O O Hf Hf O O O O Hf Hf O O O O O O O O O O Hf O O O O O Hf Hf Hf Hf O Hf O Hf O O O O O Hf O O O Ca Mg O Mg Ca Mg O O Ca O Ca Mg O", "tags": "1001000010000011101111011111001000101000010000101111001100011000011101012112222121111112122211222211221111112121212121112122212122112222121212211111111111111111", "positions_angstrom": [[9.888, 1.071, 14.959], [1.394, 6.51, 7.42], [8.62, 4.161, 5.163], [0.498, 6.622, 11.033], [8.257, 10.079, 8.702], [5.277, 7.773, 5.634], [3.845, 8.242, 6.202], [9.301, 0.424, 6.601], [4.886, 8.693, 9.76], [4.896, 7.31, 8.913], [1.675, 0.043, 8.788], [8.517, 4.153, 8.29], [9.757, 8.275, 7.334], [2.667, 0.768, 7.751], [8.216, 9.909, 10.349], [7.217, 2.352, 10.862], [4.799, 7.654, 12.069], [6.628, 7.547, 6.488], [4.383, 6.152, 9.924], [0.813, 1.442, 14.183], [4.279, 1.908, 10.013], [9.756, 8.937, 12.66], [4.367, 3.67, 6.205], [5.517, 8.895, 11.205], [9.609, 9.606, 11.143], [10.404, 5.106, 11.321], [8.722, 4.864, 11.191], [10.285, 7.441, 12.222], [2.022, 5.938, 6.037], [6.277, 7.185, 8.055], [8.329, 9.152, 13.459], [3.202, 4.806, 6.071], [3.911, 0.792, 6.74], [8.727, 9.536, 7.252], [6.578, 2.701, 9.426], [3.847, 7.892, 7.806], [2.176, 0.297, 11.969], [3.892, 2.138, 5.782], [4.679, 3.568, 7.795], [0.535, 7.675, 8.14], [0.061, 2.708, 6.331], [8.428, 3.251, 11.376], [7.195, 4.681, 5.833], [7.486, 8.92, 6.42], [1.434, 8.998, 8.384], [0.747, 5.16, 5.32], [7.125, 8.822, 10.908], [3.81, 9.864, 5.96], [0.075, 7.111, 9.577], [7.772, 0.845, 10.959], [5.218, 10.387, 11.725], [3.294, 1.504, 12.313], [7.202, 4.192, 7.371], [10.064, 4.243, 5.982], [7.878, 5.819, 12.073], [3.784, 6.429, 11.441], [5.148, 2.332, 8.723], [7.341, 6.294, 5.772], [0.371, 0.977, 8.587], [4.664, 1.412, 11.516], [2.072, 0.174, 10.34], [2.702, 7.331, 5.448], [9.688, 4.899, 7.434], [8.979, 2.593, 8.407], [5.714, 4.137, 5.355], [2.123, 6.632, 11.282], [0.758, 3.099, 14.213], [8.361, 5.02, 9.61], [9.943, 1.676, 7.456], [3.845, 5.302, 12.56], [5.21, 1.019, 7.736], [2.602, 9.419, 12.59], [9.718, 1.423, 22.453], [1.055, 7.446, 16.718], [0.22, 9.214, 13.917], [0.968, 3.816, 20.437], [2.721, 5.234, 20.918], [0.968, 2.571, 22.025], [7.974, 7.816, 22.028], [9.769, 6.406, 16.928], [6.22, 5.235, 20.918], [8.046, 3.796, 18.31], [6.18, 10.206, 18.718], [7.998, 8.91, 18.202], [8.571, 7.961, 16.289], [2.638, 0.723, 16.915], [6.384, 7.731, 18.164], [7.98, 9.065, 20.446], [2.123, 0.839, 14.943], [0.97, 6.344, 20.638], [9.721, 10.48, 20.931], [0.972, 9.066, 20.445], [0.819, 3.742, 18.394], [9.691, 7.712, 18.554], [9.724, 9.112, 22.408], [2.72, 9.114, 22.401], [7.97, 2.569, 22.023], [2.718, 3.866, 22.393], [9.863, 5.766, 14.8], [2.754, 6.189, 16.92], [9.719, 3.865, 22.398], [4.469, 1.096, 20.634], [9.689, 10.24, 18.828], [8.072, 5.144, 16.741], [8.008, 10.52, 16.767], [0.806, 4.831, 16.717], [4.549, 8.686, 18.22], [9.581, 3.837, 15.154], [4.472, 6.348, 20.63], [9.685, 2.482, 18.854], [6.217, 3.865, 22.389], [4.074, 2.004, 17.464], [2.718, 10.482, 20.927], [5.962, 0.963, 16.98], [2.725, 6.671, 22.446], [6.428, 2.552, 18.113], [7.972, 1.092, 20.639], [9.744, 5.078, 18.756], [6.158, 1.847, 15.238], [0.766, 10.05, 16.816], [2.719, 1.426, 22.449], [4.365, 7.387, 16.635], [0.967, 1.094, 20.64], [4.467, 3.822, 20.435], [6.219, 10.483, 20.926], [6.244, 4.984, 18.764], [6.221, 6.672, 22.446], [8.783, 2.753, 16.656], [7.975, 3.816, 20.437], [7.972, 6.345, 20.634], [9.826, 1.112, 17.344], [4.644, 3.74, 18.317], [4.468, 2.571, 22.019], [4.473, 7.818, 22.024], [9.72, 6.67, 22.45], [9.721, 5.231, 20.923], [1.21, 2.103, 17.322], [0.971, 7.817, 22.029], [2.648, 10.194, 18.713], [6.222, 9.114, 22.398], [2.705, 4.711, 18.692], [4.471, 9.07, 20.442], [6.217, 1.425, 22.447], [0.997, 8.727, 18.369], [8.109, 3.426, 14.034], [4.404, 4.774, 16.679], [2.761, 7.587, 18.553], [7.696, 1.233, 13.718], [6.104, 6.184, 16.875], [2.671, 6.394, 14.859], [9.333, 9.503, 15.278], [1.565, 5.109, 13.443], [4.479, 6.16, 14.22], [5.977, 2.313, 11.977], [0.827, 1.0, 12.611], [2.202, 8.742, 14.612], [6.182, 5.752, 14.876], [7.956, 6.772, 13.992], [6.446, 3.814, 14.966], [4.4, 10.068, 16.644]]}, "run_times": ["melt and quench of 2 cells with the learned potential PET-MAD, 64 runs (160 atoms): 2,110 to 10,808 s each on 4 vCPUs (AMD EPYC, Intel Xeon).", "r²SCAN relaxation, 128 runs (160 atoms): 82 to 822 s each on 16 vCPUs (AMD EPYC, Intel Xeon).", "HSE06 single point, 4 runs (160 atoms): 378 to 899 s each on 16 vCPUs (AMD EPYC, Intel Xeon)."]}